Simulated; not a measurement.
{"material": "amorphous SiO₂/largely crystalline HfO₂ with an oxide layer of 50% Al and 50% B", "family": "dipole layers between amorphous silica and largely crystalline hafnia", "design": {"dopant": "Al", "codopant": "B", "share": 50}, "added_cations_1e14_per_cm2": {"Al": 3.63, "B": 3.63}, "method": "Learned potentials made this structure. NEP89 quenched the two films, and PET-MAD relaxed them, and then, with every mass set to 25 u, melted the middle of the stack at 5000 K, held it at 3200 K for 4.5 ps, cooled it to 1400 K in 9 ps and then to 100 K, and relaxed it. r²SCAN at 500 eV (PAW, Γ point, dipole correction) then relaxed it for up to 12 steps, towards 0.12 eV/Å. Atoms tagged 0 stayed where the potentials put them, and those tagged 2 moved as one body. The undoped stacks' and crystalline oxides' values were calculated beforehand in the DFT code, with the same PAW files. A threshold shift is the vacuum step of a blank, which is the same stack with a layer of HfO₂, less this stack's.", "check_against_measurements": "This method missed its check: for six elements, differences between mean shifts were 0.32 V off, where 0.25 was allowed and predicting no change gives 0.44. That supports a large change's direction, and not its size. The other quantities are unchecked. Measured with Al alone, in other stacks: +40 mV for each 10¹⁴/cm² (Suarez-Segovia et al., IEEE Electron Device Letters), and +0.12 V for 0.56 nm of its oxide (Zheng et al., IEEE Transactions on Electron Devices, 2022). No measured shift was compared for B.", "limits": "There is no silicon channel, gate metal or fixed charge, and the layer was put at the interface by hand. The potentials have no explicit long-range electrostatics. PET-MAD's energies favour large dipoles more than r²SCAN's do, so it probably exaggerates differences between layers. The slab's free faces can set its gap. The melt's height is fixed by an assumed volume for each oxide, which the added thickness mostly repeats.", "note": "This is one small glass. Its step scatters from glass to glass by 0.6 to 1.2 V, depending on the layer, so only the mean of many is a prediction. A state's shares are as the DFT code divides it among the atoms, and another division would give other shares.", "zero_of_the_shifts": "The blank only adds HfO₂ to HfO₂, which should shift nothing, yet its vacuum step lies 0.26 ± 0.05 V from that of the stack with no layer, for an unknown cause. So the zero of these shifts is unsure by about that much, and those from the blank were mostly more negative than the measured ones.", "threshold_shift_of_all_cells_V": {"mean": 0.003, "standard_error": 0.094, "cells": 128, "mean_from_the_stack_with_no_layer": 0.268}, "r2SCAN": {"vacuum_step_hafnia_less_silica_eV": -2.733, "slab_gap_eV": 3.697, "highest_filled_state_shares": {"O": 0.96, "Si": 0.04, "Hf": 0.0, "B": 0.0, "Al": 0.0}, "lowest_empty_state_shares": {"O": 0.38, "Si": 0.0, "Hf": 0.61, "B": 0.0, "Al": 0.0}, "threshold_shift_V": 0.347, "largest_force_left_eV_per_angstrom": 0.324, "dopants": {"Al": {"effective_coordination_number": 4.1, "oxygen_bond_angstrom": 1.801, "share_of_its_oxygens_on_Si": 0.25, "share_of_its_oxygens_on_Hf": 0.69}, "B": {"effective_coordination_number": 2.95, "oxygen_bond_angstrom": 1.369, "share_of_its_oxygens_on_Si": 0.27, "share_of_its_oxygens_on_Hf": 0.55}}, "Si_O_Si_bridges": 43, "oxygens_on_one_Si": 10, "O_O_bonds": 0}, "structure_from_the_learned_potentials": {"cell_angstrom": [10.5, 10.5, 29.0], "elements": "O Si Si Si O O O Si O O O Si Si O Si O Si Si Si O Si O O Si O O O Si Si O O O O O Si O O Si O O Si O O O O Si O O Si O O O O Si O Si O O O Si Si O O Si O O O O O O O O Hf O O Hf O O O O Hf O O Hf Hf O Hf O O O Hf O Hf O O O O O Hf O Hf O O O Hf O O Hf O O Hf Hf O O Hf O O O O Hf Hf O O O O Hf O Hf O O Hf O O O Hf O O O Hf O Hf O O Hf O O B O O B Al O Al O O O B Al O O B Al O O", "tags": "11100011111001000110111001011001110001011000001100101011000001110010000121212211121221122211111221212111221211112122221122111122221211222222112111111111111111111111", "positions_angstrom": [[5.235, 2.129, 13.613], [4.295, 4.58, 11.539], [6.689, 7.008, 9.412], [1.159, 3.825, 6.234], [6.919, 7.622, 6.25], [6.469, 1.469, 6.472], [10.42, 4.056, 10.157], [9.551, 2.746, 10.611], [1.946, 1.347, 17.585], [5.989, 9.888, 10.032], [3.775, 8.685, 11.096], [8.874, 3.632, 6.56], [10.361, 4.846, 8.735], [5.86, 10.108, 13.397], [3.841, 4.795, 6.038], [1.033, 4.197, 7.821], [7.846, 0.888, 7.149], [7.294, 0.319, 10.299], [4.39, 9.978, 10.345], [4.77, 3.497, 5.639], [7.453, 4.658, 11.153], [9.805, 1.511, 9.603], [0.384, 9.295, 15.521], [8.081, 8.376, 7.134], [1.217, 0.791, 8.471], [8.029, 3.285, 10.51], [1.856, 8.238, 7.652], [5.887, 8.667, 14.144], [0.24, 0.136, 9.522], [8.982, 2.022, 6.853], [10.392, 9.069, 9.104], [5.926, 4.53, 11.662], [6.011, 7.433, 10.812], [8.398, 5.028, 12.415], [2.26, 1.358, 7.368], [3.602, 4.779, 7.637], [3.718, 9.927, 8.862], [9.894, 0.368, 11.978], [2.317, 4.683, 5.446], [8.597, 10.231, 11.15], [5.494, 0.981, 12.535], [7.567, 8.204, 8.693], [1.594, 2.268, 6.22], [10.159, 4.002, 5.608], [4.715, 6.122, 5.716], [6.066, 3.047, 6.522], [3.826, 6.124, 11.411], [6.703, 1.318, 11.474], [0.318, 7.854, 8.127], [0.245, 6.421, 8.901], [0.693, 10.481, 11.068], [8.157, 9.908, 6.593], [3.239, 2.465, 15.489], [4.162, 3.597, 8.58], [9.815, 2.013, 12.061], [4.642, 7.47, 11.682], [7.372, 3.883, 5.998], [3.384, 2.216, 8.181], [7.768, 0.681, 8.734], [3.17, 9.232, 7.485], [5.41, 7.195, 6.726], [3.947, 3.853, 10.132], [7.586, 5.75, 9.931], [3.054, 1.163, 16.326], [5.585, 6.609, 8.241], [2.811, 0.039, 6.592], [4.246, 0.671, 11.462], [9.612, 7.793, 7.007], [8.996, 4.578, 7.882], [4.389, 8.449, 6.794], [5.712, 3.369, 8.094], [4.942, 7.668, 13.266], [4.179, 0.013, 23.126], [2.437, 0.015, 15.339], [5.652, 0.014, 21.741], [2.984, 0.026, 19.163], [2.887, 8.77, 23.498], [8.172, 7.012, 21.546], [7.345, 7.956, 14.264], [6.938, 8.856, 19.879], [8.409, 3.74, 19.377], [8.175, 3.513, 21.547], [9.558, 1.976, 19.336], [4.179, 3.514, 23.128], [6.764, 5.266, 22.032], [1.322, 6.698, 18.62], [0.392, 5.235, 17.419], [5.647, 7.014, 21.738], [0.08, 1.763, 23.549], [0.08, 8.765, 23.551], [5.865, 1.857, 18.161], [7.732, 7.881, 17.415], [7.871, 7.0, 19.396], [7.049, 1.686, 19.819], [3.589, 5.252, 19.761], [2.926, 0.014, 21.54], [5.327, 8.762, 23.554], [1.754, 8.918, 19.8], [9.431, 3.513, 23.129], [10.062, 7.025, 16.803], [1.513, 5.268, 22.026], [1.741, 1.651, 19.954], [9.594, 10.378, 17.783], [3.688, 6.275, 17.226], [1.517, 1.765, 22.025], [0.395, 7.017, 21.736], [7.053, 5.226, 20.026], [6.767, 1.764, 22.034], [4.324, 1.559, 19.595], [4.325, 0.597, 17.233], [5.833, 8.715, 17.65], [0.23, 8.457, 18.092], [5.651, 3.514, 21.741], [4.495, 3.445, 17.901], [1.516, 8.766, 22.024], [0.4, 0.015, 21.735], [0.078, 5.265, 23.551], [5.325, 5.265, 23.554], [10.247, 10.193, 13.395], [3.19, 3.346, 19.461], [9.429, 7.014, 23.128], [8.177, 0.008, 21.548], [5.819, 6.789, 18.453], [6.971, 10.448, 17.842], [7.182, 5.293, 16.148], [8.374, 10.405, 19.485], [2.924, 3.516, 21.544], [9.434, 0.011, 23.127], [8.138, 5.266, 23.502], [8.14, 1.766, 23.503], [8.303, 6.924, 15.609], [2.884, 5.27, 23.497], [4.226, 8.879, 18.936], [6.922, 3.68, 18.018], [6.765, 8.764, 22.031], [2.92, 7.023, 21.542], [0.399, 3.516, 21.736], [2.888, 1.767, 23.497], [4.176, 7.016, 23.126], [5.328, 1.764, 23.554], [3.158, 7.093, 19.251], [4.295, 4.833, 15.527], [8.138, 8.763, 23.504], [5.508, 5.14, 17.318], [9.424, 8.55, 19.593], [1.895, 5.167, 16.084], [3.2, 5.434, 16.201], [8.356, 3.591, 14.367], [1.358, 3.797, 18.631], [1.62, 9.663, 15.988], [8.284, 0.393, 16.624], [9.341, 5.72, 14.468], [8.097, 3.562, 16.09], [9.534, 3.724, 17.161], [5.403, 8.707, 15.736], [7.463, 1.921, 16.462], [9.936, 9.911, 14.667], [4.116, 3.315, 14.266], [9.359, 5.511, 19.054], [8.713, 10.136, 15.17], [8.709, 4.728, 13.725], [0.647, 2.143, 18.612], [1.938, 9.263, 17.276], [3.537, 4.003, 12.809]]}, "structure_after_r2SCAN": {"cell_angstrom": [10.5, 10.5, 29.0], "elements": "O Si Si Si O O O Si O O O Si Si O Si O Si Si Si O Si O O Si O O O Si Si O O O O O Si O O Si O O Si O O O O Si O O Si O O O O Si O Si O O O Si Si O O Si O O O O O O O O Hf O O Hf O O O O Hf O O Hf Hf O Hf O O O Hf O Hf O O O O O Hf O Hf O O O Hf O O Hf O O Hf Hf O O Hf O O O O Hf Hf O O O O Hf O Hf O O Hf O O O Hf O O O Hf O Hf O O Hf O O B O O B Al O Al O O O B Al O O B Al O O", "tags": "11100011111001000110111001011001110001011000001100101011000001110010000121212211121221122211111221212111221211112122221122111122221211222222112111111111111111111111", "positions_angstrom": [[5.09, 2.092, 13.552], [4.239, 4.608, 11.45], [6.666, 7.032, 9.412], [1.159, 3.825, 6.234], [6.919, 7.622, 6.25], [6.469, 1.469, 6.472], [10.405, 4.084, 10.169], [9.525, 2.782, 10.595], [1.513, 1.186, 17.084], [5.955, 9.894, 10.047], [3.64, 8.724, 11.017], [8.874, 3.632, 6.56], [10.361, 4.846, 8.735], [5.73, 10.036, 13.223], [3.841, 4.795, 6.038], [1.033, 4.197, 7.821], [7.846, 0.888, 7.149], [7.248, 0.341, 10.28], [4.348, 9.998, 10.322], [4.77, 3.497, 5.639], [7.405, 4.704, 11.199], [9.794, 1.538, 9.6], [0.159, 8.978, 15.272], [8.081, 8.376, 7.134], [1.217, 0.791, 8.471], [8.005, 3.341, 10.559], [1.856, 8.238, 7.652], [5.65, 8.556, 13.885], [0.226, 0.144, 9.506], [8.982, 2.022, 6.853], [10.392, 9.069, 9.104], [5.863, 4.613, 11.696], [5.894, 7.464, 10.764], [8.336, 5.061, 12.514], [2.26, 1.358, 7.368], [3.602, 4.779, 7.637], [3.718, 9.927, 8.862], [9.841, 0.428, 11.933], [2.317, 4.683, 5.446], [8.544, 10.271, 11.143], [5.407, 0.974, 12.452], [7.567, 8.204, 8.693], [1.594, 2.268, 6.22], [10.159, 4.002, 5.608], [4.715, 6.122, 5.716], [6.066, 3.047, 6.522], [3.698, 6.099, 11.132], [6.64, 1.355, 11.439], [0.318, 7.854, 8.127], [0.245, 6.421, 8.901], [0.65, 10.496, 11.066], [8.157, 9.908, 6.593], [2.785, 2.33, 15.048], [4.162, 3.597, 8.58], [9.796, 2.063, 12.045], [4.455, 7.448, 11.509], [7.372, 3.883, 5.998], [3.384, 2.216, 8.181], [7.768, 0.681, 8.734], [3.17, 9.232, 7.485], [5.41, 7.195, 6.726], [3.984, 3.75, 10.128], [7.572, 5.814, 10.007], [2.652, 1.014, 15.869], [5.585, 6.609, 8.241], [2.811, 0.039, 6.592], [4.162, 0.715, 11.388], [9.612, 7.793, 7.007], [8.996, 4.578, 7.882], [4.389, 8.449, 6.794], [5.712, 3.369, 8.094], [4.596, 7.597, 13.115], [3.7, -0.187, 22.624], [2.131, -0.204, 14.91], [5.172, -0.186, 21.239], [2.519, -0.134, 18.705], [2.408, 8.571, 22.996], [7.692, 6.813, 21.045], [7.029, 7.692, 13.858], [6.531, 8.644, 19.409], [8.017, 3.481, 18.939], [7.696, 3.314, 21.046], [9.136, 1.715, 19.004], [3.7, 3.314, 22.627], [6.284, 5.067, 21.53], [0.925, 6.482, 18.108], [-0.044, 5.051, 16.8], [5.167, 6.815, 21.237], [-0.399, 1.563, 23.047], [-0.399, 8.565, 23.049], [5.461, 1.633, 17.679], [7.336, 7.682, 16.995], [7.502, 6.776, 18.919], [6.599, 1.537, 19.355], [3.189, 5.057, 19.265], [2.447, -0.185, 21.038], [4.848, 8.563, 23.052], [1.277, 8.726, 19.345], [8.952, 3.314, 22.627], [9.663, 6.917, 16.461], [1.034, 5.068, 21.525], [1.253, 1.491, 19.429], [9.27, 10.246, 17.333], [3.376, 6.211, 16.804], [1.037, 1.566, 21.524], [-0.084, 6.817, 21.234], [6.613, 4.967, 19.495], [6.287, 1.564, 21.532], [3.876, 1.355, 19.117], [3.94, 0.465, 16.752], [5.436, 8.549, 17.386], [-0.099, 8.322, 17.655], [5.172, 3.315, 21.24], [4.195, 3.276, 17.519], [1.036, 8.566, 21.522], [-0.079, -0.184, 21.233], [-0.401, 5.065, 23.05], [4.846, 5.065, 23.053], [10.123, 10.296, 13.381], [2.74, 3.154, 18.959], [8.95, 6.815, 22.626], [7.698, -0.192, 21.046], [5.456, 6.627, 18.096], [6.631, 10.232, 17.466], [6.827, 5.145, 15.792], [8.045, 10.248, 19.034], [2.445, 3.316, 21.043], [8.955, -0.188, 22.626], [7.658, 5.067, 23.0], [7.661, 1.566, 23.001], [7.941, 6.758, 15.291], [2.405, 5.07, 22.996], [3.801, 8.721, 18.606], [6.66, 3.397, 17.429], [6.286, 8.564, 21.53], [2.44, 6.824, 21.04], [-0.08, 3.317, 21.234], [2.408, 1.567, 22.995], [3.697, 6.816, 22.625], [4.849, 1.564, 23.052], [2.728, 6.897, 18.77], [4.003, 4.678, 15.235], [7.658, 8.564, 23.003], [5.193, 4.98, 16.98], [9.019, 8.374, 19.109], [1.596, 5.074, 15.652], [2.892, 5.338, 15.82], [8.117, 3.301, 14.149], [0.958, 3.666, 18.125], [1.412, 9.426, 15.633], [7.892, 0.062, 16.174], [9.273, 5.281, 14.694], [7.741, 3.205, 15.841], [9.298, 3.203, 16.866], [5.183, 8.633, 15.453], [7.067, 1.562, 15.965], [9.712, 9.635, 14.461], [3.852, 3.222, 14.039], [8.917, 5.256, 18.483], [8.43, 9.573, 14.884], [8.604, 4.475, 13.732], [0.113, 2.056, 18.006], [1.741, 9.078, 16.926], [3.376, 4.049, 12.648]]}, "run_times": ["melt and quench of 2 cells with the learned potential PET-MAD, 64 runs (164 atoms): 2,103 to 6,297 s each on 4 vCPUs (AMD EPYC, Intel Xeon).", "r²SCAN relaxation, 128 runs (164 atoms): 118 to 925 s each on 16 vCPUs (AMD EPYC, Intel Xeon).", "HSE06 single point, 4 runs (164 atoms): 369 to 558 s each on 16 vCPUs (AMD EPYC)."]}